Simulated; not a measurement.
{"formula": "BaNi5Ge3", "space_group": "Cmcm", "property": "electric field gradients and quadrupole couplings", "method": {"name": "r²SCAN", "program": "our DFT code", "known_error": "In our tests on 74 crystals, 83 quadrupole couplings of various elements lay typically 10% from the measured ones, and within 25% four times in five, though small ones can be far off."}, "notes": ["The gradients are for atoms at rest. Vzz is the tensor's principal value of largest size. A coupling is the size of eQVzz/h, for the isotope's tabulated quadrupole moment Q (Stone, IAEA, INDC(NDS)-0833, 2021). A site's number counts its element's sites in the structure's order."], "caution": "Some of these results are doubtful; see the notes after them.", "structure": {"cell": {"a": 3.778, "b": 12.234, "c": 12.091}, "sites": [["Ba", "4c", 0, 0.1687, 0.25], ["Ni", "4a", 0, 0, 0], ["Ni", "8f", 0, 0.1915, 0.5628], ["Ni", "8f", 0, 0.4495, 0.1434], ["Ge", "4c", 0, 0.8967, 0.25], ["Ge", "8f", 0, 0.38, 0.5356]], "relaxed_in": "r²SCAN", "starting_structure": "a calculated one from the Alexandria database"}, "values": {"sites": {"Ba": {"Vzz_1e21_V_per_m2": 8.68, "asymmetry": 0.17, "Vzz_axis": "along a", "isotope": "137Ba", "quadrupole_coupling_size_MHz": 49.6, "highest_NQR_line_MHz": 24.9}, "Ni1": {"Vzz_1e21_V_per_m2": -2.9, "asymmetry": 0.38, "isotope": "61Ni", "quadrupole_coupling_size_MHz": 11.4, "highest_NQR_line_MHz": 5.82}, "Ni2": {"Vzz_1e21_V_per_m2": -1.54, "asymmetry": 0.5, "isotope": "61Ni", "quadrupole_coupling_size_MHz": 6.04, "highest_NQR_line_MHz": 3.14}, "Ni3": {"Vzz_1e21_V_per_m2": -2.29, "asymmetry": 0.01, "isotope": "61Ni", "quadrupole_coupling_size_MHz": 8.96, "highest_NQR_line_MHz": 4.48}, "Ge1": {"Vzz_1e21_V_per_m2": -6.9, "asymmetry": 0.58, "isotope": "73Ge", "quadrupole_coupling_size_MHz": 32.7, "highest_NQR_line_MHz": 5.3}, "Ge2": {"Vzz_1e21_V_per_m2": -3.05, "asymmetry": 0.05, "isotope": "73Ge", "quadrupole_coupling_size_MHz": 14.5, "highest_NQR_line_MHz": 2.41}}}, "ground_state": {"method": "r²SCAN", "program": "our DFT code", "energy_above_hull_meV_per_atom": 3, "magnetic_order": "none"}, "notes_on_the_results": {"notes": ["The gradient at Ni1, Ni2 and Ni3 is less sure than the known error says. In our repeats of gradients over 0.3 × 10²¹ V/m² that passed our other checks, our DFT code's and VASP's sizes differed by over a quarter at 17 of 48 sites of Ni and 12 of 44 of Ir, against 4% of all others.", "At Ni1, Ni2, Ni3, Ge1 and Ge2, a coarser mesh of k-points may change the gradient by up to a quarter, or by 0.04 × 10²¹ V/m² where it is small."]}, "run_times": {"this_property": ["Our DFT code, r²SCAN single point with electric field gradients, 2 runs (18 atoms): 26 s (324 k-points) and 97 s (768 k-points) on 16 vCPUs."]}}